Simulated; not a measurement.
{"formula": "Ag6ThF12", "space_group": "R-3", "property": "Bader charges", "method": {"name": "r²SCAN, with Bader's analysis of the density", "program": "our DFT code", "known_error": "In our tests on over 100 crystals, our DFT code's and VASP's mean charges of an element differed by 0.01 e in the median, and by about 0.3 e at most, in perchlorates, where our DFT code's match a calculation with all the electrons."}, "notes": ["Sites are numbered by element in the order of the structure's list, and are given only where an element's atoms differ by 0.05 e or more.", "A Bader charge is not an oxidation state: in a salt it's usually smaller, and in an alloy it also counts how the atoms share the space.", "Our own script averages the atoms' charges, and gives any maximum of the density on a bond between two like atoms of a non-metal or metalloid to those atoms.", "Electrons between the atoms, as in an electride, count as an atom's unless the density has a maximum there.", "The values leave out spin–orbit coupling.", "The remaining notes are on the crystal's structure and ground state.", "Without a U, r²SCAN can turn an insulating oxide or halide with moments into a metal.", "r²SCAN can give a metal moments that are too large, or that the real one lacks, and can choose the wrong order."], "caution": "The crystal's structure or ground state is in some doubt; see the notes after the results.", "structure": {"cell": {"a": 10.424, "c": 9.749}, "sites": [["Ag", "18f", 0.0256, 0.2434, 0.6363], ["Th", "3a", 0, 0, 0], ["F", "18f", 0.0078, 0.2209, 0.3906], ["F", "18f", 0.0275, 0.1894, 0.8718]], "relaxed_in": "r²SCAN", "starting_structure": "a calculated one from the Alexandria database"}, "values": {"mean_charges_e": {"Ag": 0.97, "Th": 2.98, "F": -0.73}, "charges_of_unlike_sites_e": {"F1": -0.71, "F2": -0.76}, "mean_basin_volumes_Å3": {"Ag": 18.5, "Th": 18.5, "F": 14.6}}, "ground_state": {"method": "r²SCAN", "program": "our DFT code", "energy_above_hull_meV_per_atom": 80, "magnetic_order": "ferromagnetic", "kind_of_order_is_decided_in_this_method": false}, "notes_on_the_results": {"notes": ["The remaining notes are on the crystal's structure and ground state.", "The magnetic order is undecided, since the lowest states are too close to rank with confidence.", "The ground state's Fermi level lies about 0.3 eV below a gap of about 1.7 eV, with 2 holes between them for every 19 atoms."]}, "run_times": {"this_property": ["Our DFT code, r²SCAN single point with Bader charges (19 atoms, 324 k-points, spin-polarised): 95 s on 16 vCPUs (Intel Xeon)."]}}